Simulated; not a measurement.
{"formula": "K2ScIO6", "space_group": "R-3m", "property": "effective masses", "method": {"name": "r²SCAN without spin–orbit coupling or phonons, as the bare bands' conductivity masses, averaged over each edge's carriers at 300 K", "program": "The DFT code and BoltzTraP2 26.3.1", "known_error": "We have no test on bands as narrow as its holes', whose masses depend strongly on the functional, and whose real carriers often hop as small polarons, while in our tests the electrons' masses of 12 semiconductors were 8% off HSE06's."}, "notes": ["A carrier's mass is the harmonic mean over directions.", "The distance to the next band is the least at one k-point, among the states within 0.1 eV of the edge.", "Values are capped at 50 mₑ. A heavier mass is only rough, and the interpolation's noise can make it far too light.", "The remaining notes are on the crystal's structure and ground state.", "The gap in r²SCAN is typically 20 to 30% too narrow, by our tests."], "caution": "The crystal's structure or ground state is in some doubt; see the notes after the results.", "values": {"electron_mass_mₑ": 2.3, "electron_masses_by_direction_mₑ": {"in the ab plane": 6.3, "along c": 1.0}, "electron_density_of_states_mass_mₑ": 2.4, "effective_density_of_conduction_states_at_300_K_per_cm3": 9.5e+19, "conduction_bottom_at": "Γ", "distance_to_the_next_conduction_band_eV": 1.14, "hole_mass_mₑ": 4.3, "hole_masses_by_direction_mₑ": {"in the ab plane": 2.9, "along c": "over 50"}, "hole_density_of_states_mass_mₑ": 4.2, "effective_density_of_valence_states_at_300_K_per_cm3": 2.1e+20, "valence_top_at": "Γ", "distance_to_the_next_valence_band_eV": 0.42}, "structure": {"cell": {"a": 5.845, "c": 28.657}, "sites": [["K", "6c", 0, 0, 0.1323], ["K", "6c", 0, 0, 0.2733], ["Sc", "6c", 0, 0, 0.4022], ["I", "3a", 0, 0, 0], ["I", "3b", 0, 0, 0.5], ["O", "18h", 0.1455, 0.8545, 0.4592], ["O", "18h", 0.1522, 0.8478, 0.0374]], "relaxed_in": "r²SCAN", "starting_structure": "a calculated one from the Alexandria database"}, "ground_state": {"method": "r²SCAN", "program": "dft", "energy_above_hull_meV_per_atom": 30, "magnetic_order": "none"}, "notes_on_the_results": {"notes": ["Holes, whose edge lies at Γ: 2.92 mₑ in the ab plane and 58 along c, with a harmonic mean of 4.27. Their density-of-states mass, with all bands and valleys, is 4.15 mₑ. At the edge's own wavevector, the next band lies 0.49 eV lower. Among the states within 0.1 eV of the edge, that vertical distance falls to about 0.42 eV.", "The remaining notes are on the crystal's structure and ground state.", "The crystal lies 30 meV per atom above another structure of this formula, one from our own calculations in space group Fm-3m."]}, "run_times": {"this_property": ["r²SCAN single point with band energies (20 atoms, 32 k-points, bands at 28 k-points): 20 s on 4 vCPUs (Intel Xeon).", "r²SCAN single point with band energies, 4 runs (20 atoms, 32 k-points): from 9 s (bands at 75 k-points) to 39 s (bands at 320 k-points) on 16 vCPUs, summing to 76 s.", "BoltzTraP2, band interpolation and Boltzmann transport (20 atoms, 4 bands, 178 irreducible k-points): 3 s on 4 vCPUs (AMD EPYC).", "Together these used 22 vCPU-minutes."]}}